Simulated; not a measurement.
{"property": "capture of carriers at a defect's level", "host": "monoclinic ZrO₂", "formula": "ZrO2", "space_group": "P2_1/c", "defect": "Ge on a site of Zr", "symbol": "Ge_Zr", "level": "(0/-1)", "series": ["Capture at the levels of Ge_Zr in monoclinic ZrO₂", "Capture at the (0/-1) level of Ge_Zr in monoclinic ZrO₂, alone and with a neighbouring defect", "Capture at the (0/-1) level of defects on a site of Zr in monoclinic ZrO₂", "Capture at the (0/-1) level of Ge on a cation's site, in several hosts"], "method": "Every value is calculated by DFT, and not measured, in our plane-wave PAW DFT code. Each is under its method's name: the screened hybrid HSE06; DD-r²SCAN, which is r²SCAN with a share of 1/ε∞ = 0.206 of unscreened exact exchange; the middle-range hybrid HISS; or plain r²SCAN, whose gap is too narrow. The cell has 144 sites, on r²SCAN's lattice, with one mean-value k-point and smooth cutoffs centred on 510 eV (HSE06 and HISS) and 540 eV (DD-r²SCAN and r²SCAN). Each charge's start came from a search of many sites, shapes and spins in r²SCAN and HSE06, on an earlier build. HSE06 relaxed those starts. To find two states that a downhill path joins, one charge's structure is then given the other charge and relaxed. Each method relaxed both states at those spins, and followed each along the line through the minima, with closed shells kept unpolarised. Lower electronic states were searched for at both minima's structures, and not at the other points. The points take a looser SCF tolerance than the default, which moved a test's energy by under 0.2 meV. Where the carrier leaves its orbital on the defect, the difference of the two curves is extended as a straight line. Levels have Kumagai and Oba's correction (Phys. Rev. B 89, 195205), and count from that method's own band edges. The ions beyond the cell are added, as a second vibration that a point charge displaces, to the relaxation energies, Huang–Rhys factors, light, barriers and cross-sections. Cross-sections follow Alkauskas, Yan and Van de Walle (Phys. Rev. B 90, 075202), on each method's anharmonic curves. All take HSE06's electron–phonon coupling with the bands within 26 meV of the edge, uncorrected for the cell's charge, and a point charge's Sommerfeld factor at HSE06's harmonic mean mass. That analysis is by our own code. There is no spin–orbit coupling, dispersion term, vibrational entropy or narrowing of the gap by vibrations.", "lab_check": {"result": "This kind missed most of the marks that were set before it was compared with measurements. Only its levels passed. The figures are HSE06's, mostly for Si, Ge and GaN, and no gate oxide or silicon nitride was checked.", "levels": "Passed in HSE06 and DD-r²SCAN, and missed in the other two. 55 of 57 were found, and missed by 0.13 eV on average (10% of the gap), and by up to 0.67. DD-r²SCAN's missed by 0.13, HISS's by 0.18 and r²SCAN's by 0.28. Differences within a host missed by 0.14 eV, which is 90% of their mean size, though those over 0.2 eV had the right sign in 93% of pairs. The only three in oxides (Ga₂O₃ and ZnO) were all about 0.4 eV too shallow (34 to 71% of their depth). HSE06's gaps of GaN and AlN are 8% too narrow, and the other hybrids' 5 to 16% too wide. Oxides' gaps may be further off.", "relaxation_energies": "Missed. 20 were too large by 0.17 eV on average (53% of the measured mean), as an offset and not a factor, and the other hybrids' were larger still. In GaN about 0.07 eV of that comes from how the measured ones are defined. Changes within a host were good to 28%, and those over 0.1 eV had the right sign in 96% of pairs. Ten phonon energies were 37% too low, largely as they leave out the ions beyond the cell.", "light": "Missed. All 16 energies were too low, by 0.45 eV on average (17%; DD-r²SCAN's missed by 12% and HISS's by 11%) and by up to 1.3 in ZnO, though changes over 0.2 eV within a host all had the right sign. Ten widths in GaN were within 11% on average, but their order was unreliable.", "cross_sections": "Missed badly. 30 of 44 got a value. The 16 that release under three times their relaxation energy were off by a median factor of 10, and by up to 10⁵. The other 14 were off by a median factor of about 6,000, and by up to 10¹⁰ or more, nearly all too low, as were all 7 at attractive centres.", "barriers": "Missed. The cross-sections' own had a value for only 11, which missed by 0.02 eV on average, or as much as their size. Of the 16 classical barriers on the curves, 8 were under 0.1 eV, and the rest were 0.12 to 2.3 eV. So a high barrier or a small cross-section here doesn't show that the real capture is slow."}, "known_error": "A random sample, of 69 levels of 25 defects, was repeated in HSE06 in a cell about twice as large, at one k-point. In gaps over 2 eV the levels moved by 0.3% of the gap on average, the relaxation energies by 1.5% of their mean and the barriers by 5% of theirs. In narrower gaps those were 1.3%, 7% and 27%, the last mostly in a few cases. Cross-sections typically moved under twofold, but at worst by over 10⁵ (in Ge). By the later, fuller set of those repeats, about one in nine distances between the minima, and one in seven Huang–Rhys factors, moved by 10% or more. Searching 26 crossings in all coordinates changed their barriers by about 20% of their mean, and lowered 5 by over 0.1 eV. In a small cell, VASP's HSE06 repeated 172 sums of the two relaxation energies to 0.3% of their mean in the wider gaps, and to 0.5% in the narrower. In one more it ended in another electronic state, and was 55% higher. A barrier that rests on an extended curve is rough. Searching 61 defects again, with three times the random moves, found a lower state at 7 of their 183 stable charges (4%).", "definitions": "Q is the mass-weighted distance along the straight line from the higher charge's minimum (x = 0) to the lower's (x = 1). A charge's relaxation energy is its energy at the other's structure above its own minimum. Its phonon energy is from the cell's curvature along Q about that minimum, and its Huang–Rhys factor counts the phonons in its relaxation. A barrier on the curves is the least classical energy at which the two states meet, with the carrier at its band's edge. Tunnelling or a crossing off the line can make a real activation energy far lower, and a repulsive centre's field adds to it. Marcus's is (released − λ)²/4λ, for the mean relaxation energy λ, where the two are within twofold. A capture is inverted if it releases more than the final charge's relaxation energy. Light's energies are vertical ones, between the level and that band's edge. They're given where they lie in the gap and both charges keep the carrier on the defect, and don't show that it glows. A width is at half height, for a Gaussian. It takes one vibration along the line for all those in the cell, and so is narrower than they would give wherever soft and stiff ones both take part. A cross-section is for direct capture by many phonons alone, into one final structure, and is the coefficient over √(3kT/m), with the density-of-states mass. It leaves out capture through excited or hydrogen-like states, other vibrations, Auger capture and light, so a real one can be far larger. The carrier is taken to be in its band, though many oxides trap holes by themselves. A host's atom between the sites, with an empty site beside it, has sometimes just swung aside by about 1 Å, with its bonds whole. A small v is a vacancy.", "notes_with_values_in_HSE06_unless_they_name_another_method": ["In this host HSE06 traps a hole with no defect, about 0.18 eV from its band's edge. So a defect binds one only by as much as its level is deeper than that.", "Some of these results are doubtful; see the notes after them."], "band_gap_eV": {"HSE06": 5.29, "DD-r²SCAN": 6.01, "HISS": 6.14, "r²SCAN": 4.15}, "level_above_valence_band_eV": {"HSE06": 4.0, "DD-r²SCAN": 4.38, "HISS": 4.6, "r²SCAN": 3.24}, "distance_between_the_minima_u½Å": {"HSE06": 4.56, "DD-r²SCAN": 4.84, "HISS": 4.89, "r²SCAN": 4.38}, "longest_move_of_an_atom_Å": {"HSE06": 0.53, "DD-r²SCAN": 0.55, "HISS": 0.58, "r²SCAN": 0.46}, "part_of_each_relaxation_energy_from_ions_beyond_the_cell_eV": 0.27, "states": [{"charge": 0, "net_spin_μB": 0, "structure_in_HSE06": "One Ge lies on a 7-fold site of Zr, with 6 O at 1.86 to 2.32 Å.", "relaxation_energy_eV": {"HSE06": 1.92, "DD-r²SCAN": 2.07, "HISS": 2.18, "r²SCAN": 1.74}, "phonon_energy_meV": {"HSE06": 41, "DD-r²SCAN": 41, "HISS": 44, "r²SCAN": 37}, "Huang_Rhys_factor": {"HSE06": 44.0, "DD-r²SCAN": 47.0, "HISS": 47.0, "r²SCAN": 43.0}}, {"charge": -1, "net_spin_μB": 1, "structure_in_HSE06": "One Ge lies 0.40 Å from a 7-fold site of Zr, with 3 O at 1.84 to 1.86 Å.", "relaxation_is_a_rough_one_from_an_extended_curve_in": "HSE06, DD-r²SCAN, HISS and r²SCAN", "relaxation_energy_eV": {"HSE06": 1.67, "DD-r²SCAN": 1.85, "HISS": 2.07, "r²SCAN": 1.41}, "phonon_energy_meV": {"HSE06": 28, "DD-r²SCAN": 29, "HISS": 30, "r²SCAN": 27}, "Huang_Rhys_factor": {"HSE06": 52.0, "DD-r²SCAN": 58.0, "HISS": 63.0, "r²SCAN": 46.0}}], "electron_capture": {"reaction": "Ge_Zr(0) + e⁻ → Ge_Zr(-1)", "centre": "neutral", "energy_released_eV": {"HSE06": 1.29, "DD-r²SCAN": 1.63, "HISS": 1.53, "r²SCAN": 0.91}, "barrier_rests_on_an_extended_curve_in": "HSE06, DD-r²SCAN, HISS and r²SCAN", "barrier_on_the_curves_eV": {"HSE06": 0.04, "DD-r²SCAN": 0.01, "HISS": 0.07, "r²SCAN": 0.08}, "Marcus's_barrier_eV": {"HSE06": 0.04, "DD-r²SCAN": 0.01, "HISS": 0.04, "r²SCAN": 0.07}, "absorbed_light_that_frees_the_carrier_eV": {"HSE06": 3.21, "DD-r²SCAN": 3.7, "HISS": 3.72, "r²SCAN": 2.65}, "doubts_on_the_cross_section": "A value over 1.4e-14 cm² passes what s-wave scattering allows at 300 K, so it only shows that the capture is very fast.", "direct_multiphonon_cross_section_at_300_K_cm²": {"HSE06": 1.1e-14, "DD-r²SCAN": 3.1e-14, "HISS": 4.4e-15, "r²SCAN": 3e-15}, "its_range_among_the_hybrids_in_decades": 0.8, "in_HSE06": {"coupling_eV_per_u½Å": 0.022, "coupling_taken_at": "Ge_Zr(-1)", "Sommerfeld_factor_at_300_K": 1.0, "coefficient_at_300_K_cm³_per_s": 7.1e-08, "cross_section_cm²": {"150 K": 1.2e-14, "450 K": 1e-14}, "its_activation_energy_near_300_K_eV": 0.0}}, "hole_capture": {"reaction": "Ge_Zr(-1) + h⁺ → Ge_Zr(0)", "centre": "attractive", "energy_released_eV": {"HSE06": 4.0, "DD-r²SCAN": 4.38, "HISS": 4.6, "r²SCAN": 3.24}, "barrier_on_the_curves_eV": {"DD-r²SCAN": "over 2.5", "HISS": "over 2.5"}, "Marcus's_barrier_eV": {"HSE06": 0.68, "DD-r²SCAN": 0.75, "HISS": 0.72, "r²SCAN": 0.44}, "emitted_light_eV": {"HSE06": 2.08, "DD-r²SCAN": 2.31, "HISS": 2.42, "r²SCAN": 1.51}, "its_width_at_0_K_eV": {"HSE06": 0.49, "DD-r²SCAN": 0.49, "HISS": 0.49, "r²SCAN": 0.48}, "doubts_on_the_cross_section": "An attractive centre often captures much faster through its hydrogen-like states.", "direct_multiphonon_cross_section_at_300_K_cm²": {"HSE06": "under 1e-24", "DD-r²SCAN": "under 1e-24", "HISS": "under 1e-24", "r²SCAN": 1.7e-21}, "in_HSE06": {"coupling_eV_per_u½Å": 0.012, "coupling_taken_at": "Ge_Zr(-1)", "Sommerfeld_factor_at_300_K": 13.0}}, "agreement_between_methods": {"the_level_lies": {"in the gap's upper half": "HSE06, DD-r²SCAN, HISS and r²SCAN"}, "the_lower_barrier_on_the_curves_is": {"the electron's": "HSE06, DD-r²SCAN, HISS and r²SCAN"}, "the_electron's_capture_is": {"not inverted": "HSE06, DD-r²SCAN, HISS and r²SCAN"}, "the_hole's_capture_is": {"inverted": "HSE06, DD-r²SCAN, HISS and r²SCAN"}, "range_of_λ_among_the_hybrids_as_percent_of_its_mean": 17}, "atoms_in_HSE06": {"orbital_that_takes_the_carrier": "By Löwdin's projections at x = 0.4 and one k-point, which can make like atoms differ, it has 40% on Ge1 (mostly s), 8% on O3 (mostly p) and 6% on O5 (mostly p), and 3% on the half of the atoms that is furthest from the defect.", "bonds_and_near_distances_that_change_most_Å_from_0_to_-1": ["O3–Ge1 1.920 → 2.582", "O3–Zr4 2.670 → 2.149", "O5–Ge1 1.955 → 2.466", "O6–Ge1 2.316 → 2.573", "Zr1–O5 2.359 → 2.175", "O5–Zr3 2.384 → 2.206"], "columns": "atom | place at x = 0, in Å from the defect's middle | move to x = 1, in Å | moments at x = 0 and 1, in μB | Bader charges likewise", "nearest_atoms": ["Ge1 | 0.00 0.00 0.00 | 0.21 -0.11 0.01 | 0.00 0.46 | 2.54 1.95", "O1 | 1.50 1.09 0.19 | 0.14 -0.05 -0.03 | 0.00 0.07 | -1.33 -1.33", "O2 | 0.90 -1.38 -0.86 | 0.13 -0.12 0.00 | 0.00 0.08 | -1.35 -1.34", "O3 | -0.81 1.12 -1.34 | -0.06 0.42 -0.32 | 0.00 0.06 | -1.35 -1.34", "O4 | 0.62 -0.65 1.71 | 0.02 -0.06 0.01 | 0.00 0.06 | -1.33 -1.34", "O5 | -1.54 -1.01 0.65 | -0.25 -0.21 0.28 | 0.00 0.05 | -1.36 -1.36", "O6 | -1.25 1.57 1.15 | -0.08 0.05 -0.02 | 0.00 0.04 | -1.36 -1.35", "Zr1 | -0.55 -2.18 2.45 | -0.08 -0.02 0.04 | 0.00 0.01 | 2.73 2.73", "Zr2 | -2.35 2.51 -0.52 | -0.01 0.03 -0.04 | 0.00 0.01 | 2.73 2.73", "Zr3 | -2.81 0.44 2.06 | 0.01 -0.03 -0.02 | 0.00 0.01 | 2.73 2.73", "Zr4 | 0.33 3.04 -2.79 | -0.08 -0.04 0.03 | 0.00 0.01 | 2.71 2.73"]}, "curves_in_HSE06": {"columns": "x | Q in u½Å | the cell's energy in eV above its own minimum, of Ge_Zr(0) | of Ge_Zr(-1). Brackets mark a point that the curve leaves out, as one charge's electrons are changing their state there or before it, and a dash one that wasn't obtained.", "points": ["-0.58 | -2.67 | 2.665 | –", "-0.47 | -2.13 | 1.455 | –", "-0.34 | -1.53 | 0.640 | –", "-0.22 | -1.01 | 0.244 | (1.584)", "0.00 | 0.00 | 0.000 | (1.249)", "0.20 | 0.91 | 0.127 | 0.954", "0.40 | 1.82 | 0.419 | 0.594", "0.60 | 2.74 | 0.792 | 0.281", "0.80 | 3.65 | 1.206 | 0.074", "1.00 | 4.56 | 1.653 | 0.000", "1.28 | 5.83 | 2.379 | 0.173", "1.51 | 6.87 | 3.165 | 0.643", "1.72 | 7.84 | 4.167 | 1.445", "1.92 | 8.75 | 5.494 | 2.648"]}, "host_crystal": {"primitive_cell_Å": ["5.1534 0.0000 -0.0098", "0.0000 5.2249 0.0000", "-0.8617 0.0000 5.2606"], "supercell_matrix": [[-1, -2, -1], [1, -2, 1], [-2, 1, 1]], "nearest_image_Å": 12.5, "means_over_directions_in_r²SCAN": {"optical_permittivity": 4.86, "static_permittivity": 20.1, "mean_longitudinal_optical_phonon_meV": 87}, "masses_of_one_band_and_valley_in_HSE06": {"electron": {"density_of_states": 3.1, "harmonic_mean": 1.4}, "hole": {"density_of_states": 3.3, "harmonic_mean": 2.6}}}, "notes_on_the_results": {"notes_with_values_in_HSE06_unless_they_name_another_method": ["Ge_Zr(-1) is never the lowest charge (a negative U), by at least 0.25 eV: 0 and -2 are equal at 3.75 eV from the valence band's edge.", "In DD-r²SCAN and HISS the bound on the hole's barrier holds only on this straight line. Two parabolas with the mean relaxation energy would cross at under half that height, so a bent path may be far lower."]}, "run_times": ["HSE06 relaxation and search for lower electronic states in our DFT code, 3 runs (144 atoms): 21 to 29 s each on one H200.", "HSE06 in our DFT code: both charges' relaxations, the points of both curves, and the searches for lower electronic states (144 atoms): 148 s on one H200.", "HSE06 relaxation of the perfect supercell, and band edges in the primitive cell, in our DFT code (144 atoms): 16 s on one H200.", "HSE06 electron–phonon couplings with the band edges in our DFT code (144 atoms): 108 s on one H200.", "DD-r²SCAN in our DFT code: both charges' relaxations, the points of both curves, and the searches for lower electronic states (144 atoms): 177 s on one H200.", "DD-r²SCAN relaxation of the perfect supercell, and band edges in the primitive cell, in our DFT code (144 atoms): 24 s on one H200.", "HISS in our DFT code: both charges' relaxations, the points of both curves, and the searches for lower electronic states (144 atoms): 200 s on one H200.", "HISS relaxation of the perfect supercell, and band edges in the primitive cell, in our DFT code (144 atoms): 33 s on one H200.", "r²SCAN in our DFT code: both charges' relaxations, the points of both curves, and the searches for lower electronic states (144 atoms): 905 s on 32 vCPUs (Intel Xeon).", "r²SCAN relaxation of the perfect supercell, and band edges in the primitive cell, in our DFT code (144 atoms): 12 s on 32 vCPUs (AMD EPYC)."]}